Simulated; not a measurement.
{"formula": "CuAg2", "space_group": "I4/mmm", "property": "relaxed structure and formation energy", "method": {"name": "r²SCAN", "program": "dft", "known_error": "On alloys and other crystals with few anions or none in our tests, it missed measured formation enthalpies by 0.05 eV per atom and volumes by 1.5% on average. Its competing phases and elements may have used any of our builds. Put on one zero, their energies agreed within 0.13 meV per atom in nine of ten, but about one magnetic run in fifty ended in another state."}, "notes": ["A learned potential took the relaxation's first steps, and DFT finished it. No distortion of lower symmetry was looked for, except any that an order of spins or orbitals brings, so the crystal may be unstable against one.", "The hull is built from a list of measured and predicted phases of these elements, in the same method. Most of those were relaxed by a learned potential and then loosely by DFT, which in a few left the potential's cell as it was.", "In our tests the cohesive energies of 22 transition metals missed by 0.4 eV per atom on average, and a compound carries its elements' errors in proportion.", "The states at the Fermi level are averaged over about 0.1 eV.", "A label such as Cu1 counts that element's sites, in the structure's order.", "The formation energy is relative to fcc Cu and fcc Ag."], "values": {"formation_energy_eV_per_atom": 0.062, "energy_above_hull_meV_per_atom": 62, "cohesive_energy_eV_per_atom": 3.15, "band_gap_eV": 0.0, "states_at_fermi_level_per_eV_per_atom": 0.27, "unenhanced_sommerfeld_coefficient_mJ_per_K2_per_mol_of_atoms": 0.64, "density_g_per_cm3": 10.08, "volume_Å3_per_atom": 15.34, "magnetic_order": "none", "dimensions_of_bonding": 3, "is_polar": false, "nearest_neighbours_Å": {"Cu–Cu": 2.46, "Cu–Ag": 2.68, "Ag–Ag": 2.86}, "neighbours": {"Cu1": "8 Ag at 2.68 Å and 4 Cu at 2.86 Å [cuboctahedron]", "Cu2": "8 Cu (4 at 2.46 and 4 at 2.86 Å) and 4 Ag at 2.69 Å", "Ag1": "12 Ag (4 at 2.86 and 8 at 2.91 Å) [cuboctahedron]", "Ag2": "4 Cu at 2.69 Å and 8 Ag (4 at 2.86 and 4 at 2.91 Å)", "Ag3": "4 Cu at 2.68 Å and 8 Ag (4 at 2.86 and 4 at 2.91 Å) [cuboctahedron]"}, "lowest_mixture_of_other_formulas": [{"formula": "Ag", "share_of_atoms": 0.667}, {"formula": "Cu", "share_of_atoms": 0.333}], "energy_above_that_mixture_meV_per_atom": 62}, "structure": {"cell": {"a": 2.865, "c": 33.63}, "sites": [["Cu", "2a", 0, 0, 0], ["Cu", "4e", 0, 0, 0.2293], ["Ag", "4e", 0, 0, 0.1145], ["Ag", "4e", 0, 0, 0.3233], ["Ag", "4e", 0, 0, 0.4476]], "relaxed_in": "r²SCAN", "before_relaxation": {"source": "a calculated one from the Open Quantum Materials Database", "space_group": "I4/mmm", "cell": {"a": 2.877, "c": 34.684}, "sites": [["Cu", "2a", 0, 0, 0], ["Cu", "4e", 0, 0, 0.2288], ["Ag", "4e", 0, 0, 0.1138], ["Ag", "4e", 0, 0, 0.3241], ["Ag", "4e", 0, 0, 0.4479]]}}, "notes_on_the_results": {"notes": ["Another structure of this formula, one from OQMD in space group I4/mmm too but with its atoms arranged differently, lies 21 meV per atom below the crystal. That structure has a formation energy of 0.042 eV per atom and 15.4 Å³ per atom, and is listed with 9 atoms in its primitive cell. On its own mesh of k-points, that structure's gap is zero in r²SCAN.", "No lower state came from starting with parallel spins."]}, "run_times": {"relaxation_and_ground_state": ["The learned potential PET-MAD, first guess at the structure, which DFT may not use (9 atoms): 11 s on 4 vCPUs (Intel Xeon).", "r²SCAN single point, 5 runs (9 atoms): from 15 s (81 k-points, spin-polarised) to 49 s (576 k-points) on 4 vCPUs (Intel Xeon), summing to 2.9 min.", "r²SCAN relaxation (9 atoms, 324 k-points, 8 steps): 75 s on 4 vCPUs (Intel Xeon).", "r²SCAN single point with band energies (9 atoms, 400 k-points, bands at 187 k-points): 9 s on 16 vCPUs (AMD EPYC).", "Together these used 20 vCPU-minutes."]}}